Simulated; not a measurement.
{"formula": "ScCu4Au", "space_group": "F-43m", "property": "relaxed structure and formation energy", "method": {"name": "r²SCAN", "program": "our DFT code", "known_error": "On alloys and other crystals with few anions or none in our tests, it missed measured formation enthalpies by 0.05 eV per atom and volumes by 1.5% on average. Its competing phases and elements may have used one too. Put on one zero, their energies agreed within 0.13 meV per atom in nine of ten, but about one magnetic run in fifty ended in another state."}, "notes": ["A learned potential took the relaxation's first steps, and DFT finished it. No distortion of lower symmetry was looked for, except any that an order of spins or orbitals brings, so the crystal may be unstable against one.", "The values with spin–orbit coupling rest on a further run, with no atom moved. All the others leave it out. In our tests on six compounds, our DFT code and VASP differed by 0.01 eV per atom on average in the coupling's effect on the formation energy.", "The hull is built from a list of measured and predicted phases of these elements, in the same method. Most of those were relaxed by a learned potential and then loosely by DFT, which in a few left the potential's cell as it was.", "In our tests the cohesive energies of 22 transition metals missed by 0.4 eV per atom on average, and a compound carries its elements' errors in proportion.", "The states at the Fermi level are averaged over about 0.1 eV.", "The formation energy is relative to hcp Sc (ferromagnetic in r²SCAN, unlike the real metal; the moments lower it by about 40 meV per atom), fcc Cu and fcc Au.", "Our list of phases has no other structure of this formula, so none was compared."], "structure": {"cell": {"a": 6.908}, "sites": [["Sc", "4a", 0, 0, 0], ["Cu", "16e", 0.6247, 0.6247, 0.6247], ["Au", "4c", 0.25, 0.25, 0.25]], "relaxed_in": "r²SCAN", "before_relaxation": {"source": "a calculated one from the Open Quantum Materials Database", "space_group": "F-43m", "cell": {"a": 6.961}, "sites": [["Sc", "4a", 0, 0, 0], ["Cu", "16e", 0.6248, 0.6248, 0.6248], ["Au", "4c", 0.25, 0.25, 0.25]]}}, "values": {"formation_energy_eV_per_atom": -0.328, "energy_above_hull_meV_per_atom": 0, "cohesive_energy_eV_per_atom": 4.17, "band_gap_eV": 0.0, "states_at_fermi_level_per_eV_per_atom": 0.54, "unenhanced_sommerfeld_coefficient_mJ_per_K2_per_mol_of_atoms": 1.28, "density_g_per_cm3": 10.0, "volume_Å3_per_atom": 13.74, "magnetic_order": "none", "formation_energy_with_spin_orbit_eV_per_atom": -0.339, "band_gap_with_spin_orbit_eV": 0.0, "states_at_fermi_level_with_spin_orbit_per_eV_per_atom": 0.51, "dimensions_of_bonding": 3, "is_polar": false, "nearest_neighbours_Å": {"Cu–Cu": 2.44, "Cu–Au": 2.86, "Sc–Cu": 2.86}, "neighbours": {"Sc": "12 Cu at 2.86 Å and 4 Au at 2.99 Å", "Cu": "6 Cu (3 at 2.44 and 3 at 2.45 Å), 3 Au at 2.86 Å and 3 Sc at 2.86 Å [icosahedron]", "Au": "12 Cu at 2.86 Å and 4 Sc at 2.99 Å"}, "lowest_mixture_of_other_formulas": [{"formula": "ScCu5", "space_group": "F-43m", "share_of_atoms": 0.5, "formation_energy_eV_per_atom": -0.166, "structure_is_by_analogy": true}, {"formula": "ScAu2", "space_group": "I4/mmm", "share_of_atoms": 0.25, "formation_energy_eV_per_atom": -0.874, "structure_is_from": "the Materials Project"}, {"formula": "Cu", "share_of_atoms": 0.25}], "energy_above_that_mixture_meV_per_atom": -26}, "notes_on_the_results": {"notes": ["The relaxed crystal is itself among the listed phases, one from OQMD.", "No lower state came from starting with parallel or opposed spins."]}, "run_times": {"relaxation_and_ground_state": ["The learned potential PET-MAD, first guess at the structure, which DFT may not use (6 atoms): 13 s on 4 vCPUs (Intel Xeon).", "Our DFT code, r²SCAN single point, 10 runs: from 6 s (6 atoms, 7×7×7 k-mesh, light settings) to 35 s (12 atoms, 256 k-points, spin-polarised, light settings) on 4 vCPUs (AMD EPYC), summing to 2.1 min.", "Our DFT code, r²SCAN relaxation (6 atoms, 8×8×8 k-mesh, 5 steps): 15 s on 4 vCPUs (AMD EPYC).", "Our DFT code, r²SCAN single point with band energies (6 atoms, 8×8×8 k-mesh, bands at 108 k-points): 14 s on 4 vCPUs (AMD EPYC).", "Our DFT code, r²SCAN single point with density of states (6 atoms, 6×6×6 k-mesh, 12×12×12 k-mesh for the density of states): 11 s on 4 vCPUs (AMD EPYC).", "Our DFT code, r²SCAN+SOC single point with density of states (6 atoms, 6×6×6 k-mesh, 12×12×12 k-mesh for the density of states): 13 s on 16 vCPUs (AMD EPYC).", "Together these used 16 vCPU-minutes."]}}